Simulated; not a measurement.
{"formula": "MnO", "space_group": "Fm-3m", "property": "an insulator's band gap by Slater's half-occupation idea, a semilocal stand-in for GW", "method": {"name": "the DFT-1/2 method, starting from the crystal as relaxed in r²SCAN+U (U = 1.7 eV on Mn)", "program": "VASP 6.6.1; Quantum ESPRESSO 7.5 for the free atoms' tabulated potentials", "run_in": "PBEsol-1/2", "in_general": "Ferreira, Marques and Teles's method (2008) adds to PBEsol the change in an atom's potential on losing half an electron, cut off to give the widest gap. It is self-consistent, without spin–orbit coupling. Against Tran and Blaha's measured gaps (2017), ours average 0.3 eV too wide for 32 semiconductors (at worst 1.0), and too narrow for five wide-gap oxides (0.5), seven wide-gap halides (1.0), and copper(I) oxide and halides (0.9). Quantum ESPRESSO's atomic code gives that change in the potential, and VASP the levels. Our own scripts trim the change, add it to the PAW data, choose the shells and radii, and find the band edges.", "caveats": ["The method is poor for magnets. In our tests the gaps of Fe₂O₃, MnO and NiO lay 0.6, 1.6 and 3.3 eV under the measured ones, Cr₂O₃'s wasn't widened, and CoO's and EuO's stayed closed. Both spins have the same correction here, but Doumont, Tran and Blaha (2019) did little better on the first five with one that depends on the spin. It can also err the other way: ferromagnetic GdN got a least direct gap of 1.9 eV, for a measured optical gap of 0.9 (Trodahl et al., 2007).", "Its base functional and its rule for d shells were kept here partly because the alternatives overshot measured gaps further, and this crystal may have been among those compared."]}, "notes": ["In plain PBEsol, the valence top's projection on the atoms' orbitals is 69% Mn d and 29% O p. Half an electron was taken from each of Mn 3d and O 2p.", "The method is poor for magnets. In our tests the gaps of Fe₂O₃, MnO and NiO lay 0.6, 1.6 and 3.3 eV under the measured ones, Cr₂O₃'s wasn't widened, and CoO's and EuO's stayed closed. Both spins have the same correction here, but Doumont, Tran and Blaha (2019) did little better on the first five with one that depends on the spin. It can also err the other way: ferromagnetic GdN got a least direct gap of 1.9 eV, for a measured optical gap of 0.9 (Trodahl et al., 2007)."], "caution": "Some of these results are doubtful; see the notes after them.", "structure": {"cell": {"a": 4.442}, "sites": [["Mn", "4a", 0, 0, 0], ["O", "4b", 0.5, 0.5, 0.5]], "relaxed_in": "r²SCAN+U (U = 1.7 eV on Mn)", "starting_structure": "a measured one from the Crystallography Open Database"}, "values": {"band_gap_in_PBEsol-1/2_in_eV": 2.35, "excess_of_the_least_direct_gap_over_the_band_gap_in_PBEsol-1/2_in_eV": 0.03}, "notes_on_the_results": {"notes": ["Band gap in PBEsol-1/2, by VASP, on the structure and in the magnetic order that r²SCAN+U gave: 2.35 eV, indirect. The least direct gap is 2.38 eV. That is in the zone of the magnetic cell, which is twice as large as the crystal's primitive cell and folds its bands.", "The radii were scanned on a coarser k-mesh, where plain PBEsol gives a gap of 0.73 eV. With Mn 3d's potential cut off at 0.70, 0.82 and 0.96 Å, the gap is 2.30, 2.35 and 2.32 eV, against 1.23 without it, so 0.83 Å was taken, at the peak of a curve through those. With O 2p's potential cut off at 1.34, 1.57 and 1.83 Å, the gap is 2.32, 2.35 and 2.29 eV, against 1.30 without it, so 1.53 Å was taken, at the peak of a curve through those.", "With the correction, the projection is 79% Mn d and 19% O p at the valence top, and 94% Mn d at the conduction bottom. Both edges have much Mn d in them. The correction lowers all of a shell's orbitals alike, so the method is unreliable for such a gap.", "Band gap in r²SCAN+U itself, by our DFT code in the ground state: 2.09 eV, indirect.", "Moments within atomic spheres in PBEsol-1/2: Mn 4.27 μB (r²SCAN+U has 4.25)."], "on_the_method": {"caveats": ["With the correction, the projection is 79% Mn d and 19% O p at the valence top, and 94% Mn d at the conduction bottom. Both edges have much Mn d in them. The correction lowers all of a shell's orbitals alike, so the method is unreliable for such a gap."]}}, "run_times": {"this_calculation": ["VASP, PBEsol-1/2 ground state and band-edge search, with the coarser runs that choose the correction (4 atoms, 196 k-points, spin-polarised): 13 min on 16 vCPUs (AMD EPYC)."]}}